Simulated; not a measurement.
{"material": "CuZn(110) on B-ended AlB₂(0001) (aluminium diboride structure)", "family": "metal films on borides", "design": {"metal": "CuZn(110)", "substrate": "AlB2(0001):B"}, "interface": "CuZn(110) on B-ended AlB₂(0001) (aluminium diboride structure)", "metal_structure": "caesium chloride", "model": "A clean film on a clean face, at 0 K. It is strained to a common cell with at least six of its atoms to a layer, and never to a smaller one or a multiple of that, even where the two lattices match, so it usually meets the face at many different sites. The work of adhesion is the work to part them, or twice the metal's surface energy if that is less. The contact angle follows from it by the Young–Dupré equation.", "method": "r²SCAN+rVV10 with PAW at 450 eV, in the DFT code. The learned potential PET-MAD searched for the face's reconstruction and the film's placing, and DFT relaxed the lowest that it found, with the ceramic's lower half held and the film's outer layers rigid. There is no dipole correction. Each material's crystal and surface energy, and an insulator's band edges, were calculated once beforehand, and aren't among this design's timed runs.", "check_against_measurements": {"summary": "The work of adhesion was compared with published wetting, mostly read at second hand (Samsonov 1973, Passerone 2006 and 2007, and others). Nearly all is of liquid drops, whose works were divided by 0.78, the median ratio of the liquids' measured tensions to the calculated surface energies. On 18 pairs, changes were 1.21 J/m² off, against 1.36 for predicting none. All 18 were calculated to wet fully, though 13 were measured at over 90°, perhaps on oxidised faces. Each value is then twice the metal's surface energy, whatever the substrate. With one disputed pair, Cu on TiB₂, the method is no better than predicting no change. The height is unchecked. Those pairs are all on TiB₂, ZrB₂ and HfB₂, so the other borides are unchecked, as are films of Sb, Bi and compounds.", "properties": {"work of adhesion": {"bar": "missed, with an error in a change of 1.21 J/m² where at most 0.45 was allowed, and 55% of signs right where 80% were needed", "least_change_taken_as_resolved": "1.3 J/m²"}}}, "known_limit": "The work to part is the strained film's, while the metal's surface energy is the unstrained one. The contact angle, the cap on the work of adhesion and any interface energy therefore mix the two, and may be biased where the strain changes the film's area by over 5%, as it does in this cell. The size of that bias wasn't calculated.", "warnings": ["This face's ending names its highest atoms, or an ionic crystal's highest cation, which needn't make up its whole outer plane.", "The film is perfectly ordered, and none of its elements is let gather at a face. Its contact angle is only formal."], "work_of_adhesion_J_per_m2": 2.8, "work_to_part_J_per_m2": 2.8, "work_to_part_before_sides_relax_J_per_m2": 2.96, "work_to_part_by_PET_MAD_J_per_m2": 2.48, "given_back_as_sides_relax_J_per_m2": {"film": 0.06, "ceramic": 0.11}, "contact_angle_degrees": 43, "metal_surface_energy_J_per_m2": 1.61, "ceramic_surface_energy_mean_of_both_faces_J_per_m2": 1.58, "first_layer_above_highest_ceramic_atom_angstrom": 1.91, "first_layer_to_nearest_ceramic_atom": {"Cu–B": {"least_angstrom": 2.07, "mean_angstrom": 2.1, "film_atoms": 6, "film_atoms_near_the_least": 6, "near_means_within_angstrom": 0.35}, "Cu–Al": {"least_angstrom": 3.44, "mean_angstrom": 3.61, "film_atoms": 6, "film_atoms_near_the_least": 6, "near_means_within_angstrom": 0.35}, "Zn–B": {"least_angstrom": 2.11, "mean_angstrom": 2.15, "film_atoms": 6, "film_atoms_near_the_least": 6, "near_means_within_angstrom": 0.35}, "Zn–Al": {"least_angstrom": 3.47, "mean_angstrom": 3.66, "film_atoms": 6, "film_atoms_near_the_least": 6, "near_means_within_angstrom": 0.35}}, "in_the_top_angstrom_of_a_cell_of_the_bare_face": "2 B", "area_angstrom2": 77.6, "film_principal_strains": [0.0513, 0.03], "angle_as_laid_between_film_shortest_in_plane_bond_and_face_shortest_repeat_degrees": 19.1, "k_mesh": [5, 2, 1], "crystals": ["AlB₂ is indexed in P6/mmm, with a = 2.994 Å, c = 3.259 Å, as DFT relaxed it. It started from the Materials Project's entry mp-944, which PET-MAD relaxed first.", "CuZn is indexed in Pm-3m, with a = 2.906 Å, as DFT relaxed it. It started from the Crystallography Open Database's entry 9008814, which PET-MAD relaxed first."], "structure_relaxed_by_PET_MAD": {"cell_angstrom": [[4.49, 2.592, 0.0], [-7.484, 12.962, 0.0], [0.0, 0.0, 27.211]], "elements": ["B", "B", "B", "B", "B", "B", "B", "B", "B", "B", "B", "B", "B", "B", "B", "B", "B", "B", "B", "B", "Al", "Al", "Al", "Al", "Al", "Al", "Al", "Al", "Al", "Al", "B", "B", "B", "B", "B", "B", "B", "B", "B", "B", "B", "B", "B", "B", "B", "B", "B", "B", "B", "B", "Al", "Al", "Al", "Al", "Al", "Al", "Al", "Al", "Al", "Al", "B", "B", "B", "B", "B", "B", "B", "B", "B", "B", "B", "B", "B", "B", "B", "B", "B", "B", "B", "B", "Al", "Al", "Al", "Al", "Al", "Al", "Al", "Al", "Al", "Al", "Zn", "Zn", "Zn", "Zn", "Zn", "Zn", "Cu", "Cu", "Cu", "Cu", "Cu", "Cu", "Zn", "Zn", "Zn", "Zn", "Zn", "Zn", "Cu", "Cu", "Cu", "Cu", "Cu", "Cu", "Zn", "Zn", "Zn", "Zn", "Zn", "Zn", "Cu", "Cu", "Cu", "Cu", "Cu", "Cu", "Zn", "Zn", "Zn", "Zn", "Zn", "Zn", "Cu", "Cu", "Cu", "Cu", "Cu", "Cu"], "positions_angstrom": [[-4.5, 9.51, 13.685], [-2.999, 12.081, 13.655], [-2.998, 6.892, 13.77], [-1.502, 9.492, 13.656], [-1.503, 4.302, 13.605], [-0.007, 6.904, 13.77], [-0.009, 1.719, 13.65], [1.472, 4.325, 13.71], [-5.978, 12.099, 13.738], [-4.497, 14.666, 13.756], [-1.505, 11.221, 13.775], [-4.495, 11.231, 13.601], [-0.008, 8.63, 13.634], [-3.003, 8.635, 13.763], [1.49, 6.044, 13.657], [-1.502, 6.023, 13.704], [2.989, 3.459, 13.758], [-0.023, 3.436, 13.729], [-2.983, 13.802, 13.711], [-5.991, 13.814, 13.644], [-5.993, 10.359, 12.18], [-4.485, 12.967, 12.18], [-4.493, 7.771, 12.197], [-2.993, 10.354, 12.183], [-3.004, 5.186, 12.183], [-1.508, 7.768, 12.199], [-1.514, 2.574, 12.18], [-0.009, 5.182, 12.183], [-7.495, 12.956, 12.197], [1.495, 2.585, 12.192], [-4.483, 9.504, 10.519], [-2.992, 12.092, 10.515], [-2.994, 6.908, 10.527], [-1.491, 9.501, 10.521], [-1.494, 4.315, 10.51], [0.0, 6.907, 10.522], [0.004, 1.724, 10.52], [1.503, 4.318, 10.521], [-5.986, 12.092, 10.518], [2.995, 1.724, 10.525], [-1.489, 11.23, 10.523], [-4.486, 11.23, 10.508], [0.0, 8.636, 10.517], [-2.987, 8.636, 10.525], [1.502, 6.045, 10.513], [-1.496, 6.041, 10.524], [2.999, 3.451, 10.525], [0.006, 3.453, 10.519], [-2.993, 13.819, 10.523], [1.499, 0.858, 10.52], [-5.987, 10.37, 8.888], [-4.49, 12.962, 8.888], [-4.49, 7.777, 8.888], [-2.994, 10.37, 8.888], [-2.994, 5.185, 8.888], [-1.497, 7.777, 8.888], [-1.497, 2.592, 8.888], [-0.0, 5.185, 8.888], [0.0, 0.0, 8.888], [1.497, 2.592, 8.888], [-4.488, 9.506, 7.261], [-2.992, 12.098, 7.261], [-2.992, 6.913, 7.261], [-1.495, 9.506, 7.261], [-1.495, 4.321, 7.261], [0.002, 6.913, 7.261], [0.002, 1.728, 7.261], [1.499, 4.321, 7.261], [-5.985, 12.098, 7.261], [-4.488, 14.691, 7.261], [-1.495, 11.234, 7.26], [-4.488, 11.234, 7.26], [0.002, 8.642, 7.26], [-2.992, 8.642, 7.26], [1.499, 6.05, 7.26], [-1.495, 6.05, 7.26], [2.996, 3.457, 7.26], [0.002, 3.457, 7.26], [-2.992, 13.827, 7.26], [-5.985, 13.827, 7.26], [-5.977, 10.364, 5.5], [-4.48, 12.957, 5.5], [-4.48, 7.772, 5.5], [-2.983, 10.364, 5.5], [-2.983, 5.18, 5.5], [-1.487, 7.772, 5.5], [-1.487, 2.587, 5.5], [0.01, 5.18, 5.5], [-7.474, 12.957, 5.5], [1.507, 2.587, 5.5], [-1.23, 4.301, 15.715], [1.633, 3.311, 15.638], [0.507, 8.414, 15.693], [-4.823, 11.152, 15.684], [-2.121, 9.579, 15.73], [-3.166, 14.721, 15.704], [0.934, 5.843, 15.677], [-0.485, 1.796, 15.692], [-1.633, 6.861, 15.661], [-2.486, 12.215, 15.698], [-4.488, 8.602, 15.604], [-5.538, 13.68, 15.679], [-0.4, 6.157, 17.704], [2.394, 4.98, 17.618], [-3.172, 7.538, 17.6], [-4.109, 12.761, 17.632], [-1.35, 11.338, 17.698], [-6.869, 13.94, 17.725], [0.183, 3.583, 17.632], [-4.669, 15.32, 17.622], [-2.685, 4.933, 17.635], [-3.644, 10.119, 17.639], [-0.902, 8.69, 17.686], [-6.32, 11.326, 17.651], [-1.203, 4.362, 19.656], [1.541, 3.065, 19.656], [0.543, 8.25, 19.656], [-4.945, 10.843, 19.656], [-2.201, 9.547, 19.656], [-3.199, 14.732, 19.656], [1.042, 5.658, 19.656], [-0.704, 1.769, 19.656], [-1.702, 6.954, 19.656], [-2.7, 12.139, 19.656], [-4.446, 8.25, 19.656], [-5.444, 13.435, 19.656], [-0.33, 6.306, 21.711], [2.414, 5.01, 21.711], [-3.074, 7.602, 21.711], [-4.072, 12.787, 21.711], [-1.328, 11.491, 21.711], [-6.816, 14.083, 21.711], [0.169, 3.714, 21.711], [-4.571, 15.38, 21.711], [-2.575, 5.01, 21.711], [-3.573, 10.195, 21.711], [-0.829, 8.898, 21.711], [-6.317, 11.491, 21.711]]}, "structure_relaxed_by_DFT": {"cell_angstrom": [[4.49, 2.592, 0.0], [-7.484, 12.962, 0.0], [0.0, 0.0, 27.211]], "elements": ["B", "B", "B", "B", "B", "B", "B", "B", "B", "B", "B", "B", "B", "B", "B", "B", "B", "B", "B", "B", "Al", "Al", "Al", "Al", "Al", "Al", "Al", "Al", "Al", "Al", "B", "B", "B", "B", "B", "B", "B", "B", "B", "B", "B", "B", "B", "B", "B", "B", "B", "B", "B", "B", "Al", "Al", "Al", "Al", "Al", "Al", "Al", "Al", "Al", "Al", "B", "B", "B", "B", "B", "B", "B", "B", "B", "B", "B", "B", "B", "B", "B", "B", "B", "B", "B", "B", "Al", "Al", "Al", "Al", "Al", "Al", "Al", "Al", "Al", "Al", "Zn", "Zn", "Zn", "Zn", "Zn", "Zn", "Cu", "Cu", "Cu", "Cu", "Cu", "Cu", "Zn", "Zn", "Zn", "Zn", "Zn", "Zn", "Cu", "Cu", "Cu", "Cu", "Cu", "Cu", "Zn", "Zn", "Zn", "Zn", "Zn", "Zn", "Cu", "Cu", "Cu", "Cu", "Cu", "Cu", "Zn", "Zn", "Zn", "Zn", "Zn", "Zn", "Cu", "Cu", "Cu", "Cu", "Cu", "Cu"], "positions_angstrom": [[-4.505, 9.524, 13.672], [-3.005, 12.09, 13.636], [-3.003, 6.901, 13.748], [-1.508, 9.508, 13.637], [-1.505, 4.313, 13.592], [-0.01, 6.916, 13.747], [-0.014, 1.734, 13.642], [1.474, 4.343, 13.694], [-5.988, 12.11, 13.725], [-4.504, 14.678, 13.736], [-1.514, 11.233, 13.747], [-4.503, 11.246, 13.588], [-0.011, 8.64, 13.62], [-3.007, 8.651, 13.737], [1.488, 6.063, 13.639], [-1.507, 6.035, 13.686], [2.988, 3.47, 13.731], [-0.026, 3.45, 13.722], [-2.996, 13.809, 13.692], [-5.997, 13.825, 13.632], [-6.003, 10.364, 12.2], [-4.49, 12.976, 12.2], [-4.495, 7.782, 12.218], [-2.998, 10.36, 12.205], [-3.006, 5.193, 12.205], [-1.513, 7.772, 12.222], [-1.519, 2.579, 12.201], [-0.01, 5.192, 12.202], [-7.502, 12.96, 12.22], [1.492, 2.596, 12.216], [-4.487, 9.506, 10.516], [-3.0, 12.098, 10.525], [-2.999, 6.913, 10.525], [-1.499, 9.504, 10.532], [-1.502, 4.321, 10.521], [-0.005, 6.91, 10.517], [-0.002, 1.727, 10.528], [1.499, 4.32, 10.515], [-5.991, 12.095, 10.516], [2.989, 1.727, 10.524], [-1.497, 11.235, 10.517], [-4.49, 11.232, 10.52], [-0.004, 8.64, 10.532], [-2.995, 8.64, 10.522], [1.498, 6.048, 10.523], [-1.504, 6.048, 10.518], [2.991, 3.456, 10.526], [-0.002, 3.458, 10.519], [-3.0, 13.826, 10.517], [1.493, 0.862, 10.529], [-5.987, 10.37, 8.888], [-4.49, 12.962, 8.888], [-4.49, 7.777, 8.888], [-2.994, 10.37, 8.888], [-2.994, 5.185, 8.888], [-1.497, 7.777, 8.888], [-1.497, 2.592, 8.888], [0.0, 5.185, 8.888], [0.0, 0.0, 8.888], [1.497, 2.592, 8.888], [-4.488, 9.506, 7.261], [-2.992, 12.098, 7.261], [-2.992, 6.913, 7.261], [-1.495, 9.506, 7.261], [-1.495, 4.321, 7.261], [0.002, 6.913, 7.261], [0.002, 1.728, 7.261], [1.499, 4.321, 7.261], [-5.985, 12.098, 7.261], [-4.488, 14.691, 7.261], [-1.495, 11.234, 7.26], [-4.488, 11.234, 7.26], [0.002, 8.642, 7.26], [-2.992, 8.642, 7.26], [1.499, 6.05, 7.26], [-1.495, 6.05, 7.26], [2.996, 3.457, 7.26], [0.002, 3.457, 7.26], [-2.992, 13.827, 7.26], [-5.985, 13.827, 7.26], [-5.977, 10.364, 5.5], [-4.48, 12.957, 5.5], [-4.48, 7.772, 5.5], [-2.983, 10.364, 5.5], [-2.983, 5.18, 5.5], [-1.487, 7.772, 5.5], [-1.487, 2.587, 5.5], [0.01, 5.18, 5.5], [-7.474, 12.957, 5.5], [1.507, 2.587, 5.5], [-1.226, 4.3, 15.702], [1.616, 3.294, 15.616], [0.518, 8.385, 15.668], [-4.866, 11.108, 15.663], [-2.122, 9.562, 15.71], [-3.15, 14.694, 15.702], [0.957, 5.819, 15.638], [-0.509, 1.772, 15.668], [-1.641, 6.861, 15.65], [-2.533, 12.16, 15.682], [-4.479, 8.574, 15.567], [-5.527, 13.671, 15.639], [-0.381, 6.147, 17.663], [2.4, 4.996, 17.58], [-3.179, 7.558, 17.56], [-4.117, 12.776, 17.583], [-1.326, 11.336, 17.657], [-6.863, 13.928, 17.683], [0.19, 3.581, 17.608], [-4.673, 15.333, 17.583], [-2.68, 4.963, 17.597], [-3.623, 10.162, 17.596], [-0.894, 8.681, 17.647], [-6.312, 11.305, 17.636], [-1.201, 4.357, 19.604], [1.543, 3.06, 19.604], [0.545, 8.245, 19.604], [-4.943, 10.838, 19.604], [-2.199, 9.542, 19.604], [-3.197, 14.727, 19.604], [1.044, 5.653, 19.604], [-0.702, 1.764, 19.604], [-1.7, 6.949, 19.604], [-2.698, 12.134, 19.604], [-4.444, 8.245, 19.604], [-5.442, 13.43, 19.604], [-0.328, 6.301, 21.659], [2.416, 5.005, 21.659], [-3.072, 7.597, 21.659], [-4.07, 12.782, 21.659], [-1.326, 11.486, 21.659], [-6.814, 14.078, 21.659], [0.171, 3.709, 21.659], [-4.569, 15.375, 21.659], [-2.573, 5.005, 21.659], [-3.571, 10.19, 21.659], [-0.827, 8.894, 21.659], [-6.315, 11.486, 21.659]]}, "run_times": ["search of a film's placings with PET-MAD (138 atoms): 101 s on 16 vCPUs (AMD EPYC).", "r²SCAN+rVV10 relaxation of a slab, 5 runs (48 to 138 atoms): 71 to 447 s each on 16 vCPUs (AMD EPYC, Intel Xeon)."]}